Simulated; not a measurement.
{"film": "amorphous In–Sn–Zn oxide (In:Sn:Zn = 3:1:2)", "defect": "one added H", "series": "Added H atoms in amorphous In–Sn–Zn oxide (In:Sn:Zn = 3:1:2), from site to site", "method": "Plane-wave PAW DFT in our DFT code, at the one k-point (¼, ¼, ¼) and at the film's own fixed lattice. r²SCAN found the structures, with the middle of a smooth cutoff at 330 eV in the searches and then at 540 eV. HSE06, DD-PBE0 and HISS are single points at those structures, at 510 eV. DD-PBE0 has 1/ε∞ = 0.251 of exact exchange, by the film's calculated ε∞, and HISS is a double range-separated hybrid. An even number of electrons was relaxed without spin, and then tested for a lower magnetic state in r²SCAN, but in the hybrids only at saddles with a narrow gap. \"HSE06, relaxed\" is no single point, but has each structure converged again in HSE06. At each charge DFT relaxed starting structures about the site, and for a full shell that stayed there a learned potential proposed more. The lowest form at the site was taken, which needn't be the lowest in the cell. Where hops were searched, it then settled, step by step, into any lower minimum that it reaches with its electrons kept, either over less than 0.2 eV or, if that minimum is no hop away, by a way no higher than its lowest hop. Values are for the settled form unless they say otherwise. H was searched throughout one sphere, of radius 3.5 Å about an O, so its forms lie at different places. At +1 it's a hydroxyl. At −1 it was searched as H⁻ on metal, and separately as a hydroxyl beside two electrons that metals trap within 4.2 Å of the H, and a level takes the lower of those in each method unless it says otherwise. That second search mostly began by drawing two metals together as the O between them made way, or by making room for a lone pair on any Sn, Sb or Ge. It had no learned potential, hops or settling, so how fast its form arises is unknown, and charge 0 wasn't started from it. A hop moves an O or H by over 1.5 Å to another site, or changes what an H is bonded to. It keeps any trapped electrons at every minimum and saddle on its way, and in r²SCAN has a barrier back of at least 0.15 eV. Its barrier is r²SCAN's highest saddle over the start, with no zero-point energy or correction for images. Where it has several, those within 0.1 eV of that one were tested too, and some lower ones, as where its prefactor is large. Its rate adds the waiting time over any of them that lengthens the wait by a quarter or more in some method. An untested one may still be the slowest. A rate is along that one way, and counts no time in any minimum but the start. A hop's end may fall further. A single hop may be undone, so these aren't the activation energies of diffusion. Climbing-image nudged elastic bands (NEBs) ran towards the likeliest neighbouring minima. A saddle was sought at each hump, and any that converged was relaxed down both sides, until saddles, or NEBs with no hump, joined the two ends, or a few rounds had run. The lowest hops found are given, with each sort of end in turn. Rates are from harmonic transition-state theory with quantum modes and no thermal expansion, times Skodje and Truhlar's tunnelling factor for a parabolic barrier. A prefactor is one saddle's rate divided by exp(−barrier/kT), so it includes the zero-point energy, which the barrier leaves out. Every method's rate has r²SCAN's prefactor, in which any other mode within 15 cm⁻¹ of zero counts as 15. The modes are the whole cell's, at the lower cutoff. Structures and charges are r²SCAN's. A metal counts as bonded to O and to H within 2.65 and 2.45 Å for In, 2.6 and 2.35 Å for Sn and 2.5 and 2.25 Å for Zn. A bond to O is broken or made if it passes that by 0.15 Å on both sides. Coordinates are in Å from the O, the vacant site, the H or the middle of two H.", "film's_making": "The film is modelled by 6 cubic and periodic cells of 145 atoms, with no surface and no hydrogen of their own. They're fully oxidised (In at +3, Sn at +4, Zn at +2), so no cation dopes them, and they have no carriers. A learned potential cooled each from a melt, at 30 K/ps from 1,900 to 700 K, at no pressure. Its cations began mixed at random, and cells so small can't show whether they would separate. r²SCAN relaxed the cells to zero pressure, though a cube keeps a shear stress, mostly of 1 to 2 GPa, and aged them: it put a vacancy (neutral, and +2) or a proton at each O, or a hydride beside each metal atom, relaxed, undid that and relaxed again, and kept forms that were over 0.04 eV lower with no O–O or metal–metal bond. A wider search can still find lower ones. A sputtered or ALD film isn't made so, and its structure may differ.", "known_errors": "A random sample of defects was repeated, across some tens of amorphous oxides of In or Sn with various other cations. At the same structures, 55 r²SCAN barriers differed in VASP by 0.04 eV (root mean square; 5% of their mean). Against the RPA at the same structures, 227 barriers differed by 14% of their mean in r²SCAN, 8% in HSE06, 7% in DD-PBE0 and 18% in HISS (root mean squares). On average r²SCAN's were 7% lower, and HISS's 7% higher. The following tests are of the same methods in amorphous In–Ga–Zn oxides, and not in this film. At 34 sites r²SCAN's search was repeated with twice the effort and another seed. Of their 50 lowest barriers, 37 stayed within 0.05 eV. The rest moved by a median of 24%, and three several-fold, mostly as the defect began in another form. At the full cutoff and with opposite finite differences, 12 hops' r²SCAN prefactors moved by 0.08 of a decade (root mean square; 20%), but the harmonic approximation itself wasn't tested. Converged again in cells eight times as large, in r²SCAN at the lower cutoff, 61 barriers moved by 0.10 eV (root mean square; 12% of their mean), and most where the defect rearranges the film widely. Nine more had saddles whose filled level lay over r²SCAN's conduction edge or within 0.3 eV of it, and at least four of those ionised. Even with their electrons kept at the defect, the nine fell by 25% on average (17% in HSE06 at those structures), and two by over 75%. ", "lab_check": "Nothing that this method gives for defects in this film has been checked against measurements. Against six measured amorphous oxides with Sn or Mg, HSE06's gaps were on average 31% too narrow, and HISS's and DD-PBE0's 12 and 15% off (root mean squares). What follows is of the same method in oxides of In, Ga and Zn alone. We found no measurement of single hops in a film, or of H⁻'s, so only H⁺'s long-range diffusion was tested. For H⁺ in crystalline In₂O₃, HSE06's diffusivity at 450 °C was 6 times the measured one, within our bar of 30 times, but its activation energy was 44% (0.21 eV) too high, which misses our bar of 25%. In amorphous InGaZnO₄, HSE06's diffusivity (a geometric mean of eight cells) was off from four measured ones by a factor of 12 (from the logarithms' root mean square), within the bar of 30, being about 12 times too low at 100 °C and 19 times too high at 400. Its activation energy was 54% (0.44 eV) over the slope through those four, which misses the bar of 25%, and the other methods' were 46 to 68% over. The search was widened after the first comparison, in which HSE06 had a factor of 14 and 61%. The four are from one study, by way of a later paper's figure, of films rich in H whose ratio we took to be 1:1:1, and don't lie on one line: deuterium's slope up to 200 °C is 0.89 eV, and H's from 300 °C is 1.29. In crystalline ZnO, where we set no bar as measured slopes disagree, HSE06's diffusivity at 300 °C was about 85 times two measured ones, which traps may lower. Models of films' anneals and transistors' drift that were built on like calculations have missed their tests against measurements.", "cell": {"atoms": "In30 Sn10 Zn20 O85", "side_Å": 12.29, "film's_density_g/cm³": 6.55}, "site": "cell 5, site 111, an O that was chosen at random, apart from its cell's others", "charges": [{"charge": "+1", "start": {"hydrogen_is": "a hydroxyl", "hydrogen": [{"nearest_O_Å": 1.006, "next_O_Å": 1.63, "between_those_O_Å": 2.6, "nearest_O's_metals": "Sn at 2.05 Å (6 O), Zn at 2.11 Å (4 O), Zn at 2.12 Å (5 O)", "Bader_charge_e": 0.62}]}, "search": "33 relaxations at neighbouring places, 55 NEBs and 68 saddles", "hops": [{"hop": "the proton moves to another O", "saddles_on_the_way": 2, "at_the_highest": "a rearrangement on the way", "H_moves_Å": [1.21], "film's_change": {"furthest_move": "O by 1.00 Å", "move_over_0.5_Å": "2 O", "bonds_broken": "1 In–O and 1 Zn–O"}, "saddle": {"its_unstable_mode_moves_most": "O", "hydrogen": [{"nearest_O_Å": 0.98, "next_O_Å": 2.11, "between_those_O_Å": 3.06, "nearest_O's_metals": "Zn at 2.05 Å (4 O), Sn at 2.07 Å (6 O), Zn at 2.14 Å (5 O)", "Bader_charge_e": 0.6}], "moving_O's_metals": "Zn at 1.91 Å (5 O), Sn at 2.00 Å (6 O)", "atoms_within_3.5_Å_of_the_moving_O_xyz": "O 0.00 0.00 0.00; Zn -0.10 -1.54 1.12; Sn 0.32 1.87 0.62; H 2.01 -0.34 0.53; O -0.29 0.87 -2.64; In -2.70 0.55 0.75; O 2.06 1.89 -0.81; In 0.66 -0.90 -2.69; O 1.51 1.21 2.20; O -1.39 1.90 1.80; O -0.97 -2.83 -0.40; O 2.97 -0.56 0.51; O -2.18 -1.35 1.71; O -2.67 1.70 -0.98; In -2.34 0.23 -2.41; O 0.05 -1.38 3.15; O -3.22 -0.95 -0.76", "imaginary_wavenumber_cm⁻¹": 96}, "end": {"hydrogen_is": "a hydroxyl", "hydrogen": [{"nearest_O_Å": 1.018, "next_O_Å": 1.58, "between_those_O_Å": 2.59, "nearest_O's_metals": "Zn at 1.96 Å (5 O), Sn at 2.10 Å (6 O)", "Bader_charge_e": 0.62}]}, "end_over_the_start_eV": {"r²SCAN": 0.06, "HSE06": 0.01, "DD-PBE0": 0.01, "HISS": -0.05, "HSE06, relaxed": 0.0}, "barrier_eV": {"r²SCAN": 0.21, "HSE06": 0.24, "DD-PBE0": 0.23, "HISS": 0.23, "HSE06, relaxed": 0.23}, "barrier's_range_across_methods": {"eV": 0.03, "percent_of_their_mean": 12}, "zero-point_change_eV": 0.01, "other_saddles_that_slow_it": [{"over_r²SCAN's_highest_eV": {"r²SCAN": -0.03, "HSE06": -0.04, "DD-PBE0": -0.03, "HISS": -0.02}, "imaginary_wavenumber_cm⁻¹": 615, "zero-point_change_eV": -0.08, "prefactor_THz": {"100 °C": 25.0, "250 °C": 12.0, "400 °C": 8.3}}], "rates": {"100 °C": {"prefactor_THz": 3.4, "log10_of_the_rate_per_second": {"r²SCAN": 9.7, "HSE06": 9.3, "DD-PBE0": 9.4, "HISS": 9.3, "HSE06, relaxed": 9.4}, "range_in_decades": 0.4, "H's_rate_over_D's": 1.0}, "250 °C": {"prefactor_THz": 4.1, "log10_of_the_rate_per_second": {"r²SCAN": 10.5, "HSE06": 10.3, "DD-PBE0": 10.3, "HISS": 10.3, "HSE06, relaxed": 10.3}, "range_in_decades": 0.3, "H's_rate_over_D's": 1.1}, "400 °C": {"prefactor_THz": 4.5, "log10_of_the_rate_per_second": {"r²SCAN": 11.0, "HSE06": 10.8, "DD-PBE0": 10.8, "HISS": 10.8, "HSE06, relaxed": 10.8}, "range_in_decades": 0.2, "H's_rate_over_D's": 1.1}}, "notes": ["Its rates, and H's over D's (in r²SCAN), count the other saddle given too, while the barrier and the prefactor beside them are those of r²SCAN's highest alone. A height over it is from single points at both saddles, as the search left them, with spin tested only at a narrow gap. Relaxed HSE06 takes HSE06's."]}, {"hop": "the proton moves to another O", "saddles_on_the_way": 2, "at_the_highest": "H turns on its O", "H_moves_Å": [2.42], "film's_change": {"furthest_move": "Zn by 1.16 Å", "move_over_0.5_Å": "1 Zn and 1 O", "bonds_broken": "1 In–O and 1 Zn–O", "bonds_made": "1 In–O and 2 Zn–O"}, "saddle": {"its_unstable_mode_moves_most": "H", "hydrogen": [{"nearest_O_Å": 0.973, "next_O_Å": 2.17, "between_those_O_Å": 2.93, "nearest_O's_metals": "Sn at 2.17 Å (6 O), In at 2.31 Å (6 O), Zn at 2.43 Å (5 O)", "Bader_charge_e": 0.58}], "atoms_within_3.5_Å_of_the_moving_H_xyz": "H 0.00 0.00 0.00; O -0.24 0.90 0.28; O 1.45 -0.83 -1.37; Zn 0.69 0.05 2.35; O -1.36 -1.68 1.16; Zn -1.48 -1.80 -0.87; Zn 2.39 -0.77 0.34; Sn -1.26 1.67 -1.47; O -1.87 -0.17 -1.84; O 1.27 -1.76 1.69; O 2.23 0.95 1.34; In 1.41 2.51 0.10; O 0.55 1.60 -2.72; In -2.35 1.35 1.93; O -0.06 -3.25 -0.74; O -0.61 3.28 -0.34; O -0.99 0.18 3.23; O -2.97 1.84 -0.25", "imaginary_wavenumber_cm⁻¹": 165}, "end": {"hydrogen_is": "a hydroxyl", "hydrogen": [{"nearest_O_Å": 1.024, "next_O_Å": 1.54, "between_those_O_Å": 2.55, "nearest_O's_metals": "Sn at 2.22 Å (6 O), In at 2.24 Å (6 O), Zn at 2.29 Å (5 O)", "Bader_charge_e": 0.62}]}, "end_over_the_start_eV": {"r²SCAN": 0.13, "HSE06": 0.17, "DD-PBE0": 0.17, "HISS": 0.25, "HSE06, relaxed": 0.17}, "barrier_eV": {"r²SCAN": 0.39, "HSE06": 0.45, "DD-PBE0": 0.45, "HISS": 0.54, "HSE06, relaxed": 0.46}, "barrier's_range_across_methods": {"eV": 0.15, "percent_of_their_mean": 33}, "zero-point_change_eV": -0.01, "rates": {"100 °C": {"prefactor_THz": 8.9, "log10_of_the_rate_per_second": {"r²SCAN": 7.7, "HSE06": 6.9, "DD-PBE0": 6.9, "HISS": 5.7, "HSE06, relaxed": 6.8}, "range_in_decades": 2.1, "H's_rate_over_D's": 1.0}, "250 °C": {"prefactor_THz": 9.8, "log10_of_the_rate_per_second": {"r²SCAN": 9.3, "HSE06": 8.7, "DD-PBE0": 8.6, "HISS": 7.8, "HSE06, relaxed": 8.6}, "range_in_decades": 1.5, "H's_rate_over_D's": 1.0}, "400 °C": {"prefactor_THz": 11.0, "log10_of_the_rate_per_second": {"r²SCAN": 10.1, "HSE06": 9.7, "DD-PBE0": 9.6, "HISS": 9.0, "HSE06, relaxed": 9.6}, "range_in_decades": 1.1, "H's_rate_over_D's": 1.0}}}, {"hop": "the proton moves to another O", "saddles_on_the_way": 3, "at_the_highest": "a rearrangement on the way", "H_moves_Å": [2.3], "film's_change": {"furthest_move": "O by 0.97 Å", "move_over_0.5_Å": "7 O and 1 Zn", "bonds_broken": "4 In–O, 1 Sn–O and 2 Zn–O", "bonds_made": "5 In–O, 2 Sn–O and 2 Zn–O"}, "saddle": {"its_unstable_mode_moves_most": "H", "hydrogen": [{"nearest_O_Å": 0.981, "next_O_Å": 1.78, "between_those_O_Å": 2.6, "nearest_O's_metals": "Zn at 1.88 Å (4 O), Zn at 2.00 Å (5 O), Zn at 2.15 Å (4 O)", "Bader_charge_e": 0.6}], "atoms_within_3.5_Å_of_the_moving_H_xyz": "H 0.00 0.00 0.00; O 0.26 0.03 0.95; O 0.62 0.55 -1.57; Zn 2.04 0.70 0.34; Zn 0.85 -1.40 -1.50; Zn -1.25 0.95 1.59; O -1.13 -1.83 -0.99; O -2.47 -0.45 0.93; O 2.62 -0.92 -0.47; O -1.60 2.35 0.22; Zn -2.60 -0.42 -1.13; In -1.22 -2.51 1.07; Zn 1.12 -0.87 2.70; O 1.83 2.54 0.91; O 0.75 -2.54 1.92; In 0.17 3.45 0.00", "imaginary_wavenumber_cm⁻¹": 116}, "end": {"hydrogen_is": "a hydroxyl", "hydrogen": [{"nearest_O_Å": 0.975, "next_O_Å": 1.94, "between_those_O_Å": 2.9, "nearest_O's_metals": "Zn at 1.89 Å (4 O), Zn at 1.97 Å (4 O), Zn at 2.06 Å (4 O)", "Bader_charge_e": 0.58}]}, "end_over_the_start_eV": {"r²SCAN": 0.46, "HSE06": 0.66, "DD-PBE0": 0.66, "HISS": 0.81, "HSE06, relaxed": 0.66}, "barrier_eV": {"r²SCAN": 0.63, "HSE06": 0.89, "DD-PBE0": 0.89, "HISS": 1.11, "HSE06, relaxed": 0.9}, "barrier's_range_across_methods": {"eV": 0.48, "percent_of_their_mean": 54}, "zero-point_change_eV": -0.05, "other_saddles_that_slow_it": [{"over_r²SCAN's_highest_eV": {"r²SCAN": -0.07, "HSE06": -0.02, "DD-PBE0": -0.02, "HISS": 0.04}, "imaginary_wavenumber_cm⁻¹": 834, "zero-point_change_eV": -0.16, "prefactor_THz": {"100 °C": 1300.0, "250 °C": 460.0, "400 °C": 270.0}}], "rates": {"100 °C": {"prefactor_THz": 77.0, "log10_of_the_rate_per_second": {"r²SCAN": 5.4, "HSE06": 1.8, "DD-PBE0": 1.8, "HISS": -1.2, "HSE06, relaxed": 1.7}, "range_in_decades": 6.6, "H's_rate_over_D's": 1.0}, "250 °C": {"prefactor_THz": 72.0, "log10_of_the_rate_per_second": {"r²SCAN": 7.8, "HSE06": 5.2, "DD-PBE0": 5.2, "HISS": 3.0, "HSE06, relaxed": 5.1}, "range_in_decades": 4.8, "H's_rate_over_D's": 1.0}, "400 °C": {"prefactor_THz": 72.0, "log10_of_the_rate_per_second": {"r²SCAN": 9.1, "HSE06": 7.1, "DD-PBE0": 7.1, "HISS": 5.4, "HSE06, relaxed": 7.0}, "range_in_decades": 3.7, "H's_rate_over_D's": 1.1}}, "notes": ["Its rates, and H's over D's (in r²SCAN), count the other saddle given too, while the barrier and the prefactor beside them are those of r²SCAN's highest alone. A height over it is from single points at both saddles, as the search left them, with spin tested only at a narrow gap. Relaxed HSE06 takes HSE06's."]}], "notes": ["It also shifts to and from a neighbouring place, over less than 0.2 eV and with too low a barrier back to count as a hop."]}, {"charge": "−1", "start": {"hydrogen_is": "H on metal", "hydrogen": [{"nearest_O_Å": 2.441, "its_metals": "In at 1.83 Å (5 O), In at 2.31 Å (5 O)", "Bader_charge_e": -0.44}]}, "search": "22 relaxations at neighbouring places, 16 NEBs and 22 saddles", "ionising": "It can give electrons to the conduction band, as it becomes a hydroxyl. In r²SCAN the lowest such way found has its top 1.19 eV over the start. That is only an upper bound, and has no rate, since the band lies well over its true edge at this k-point.", "hops": [{"hop": "H moves among the metals", "saddles_on_the_way": 1, "H_moves_Å": [1.56], "film's_change": {"furthest_move": "O by 1.20 Å", "move_over_0.5_Å": "4 O, 1 Zn and 1 In", "bonds_broken": "2 In–O and 1 Zn–O", "bonds_made": "2 In–O and 2 Zn–O"}, "saddle": {"its_unstable_mode_moves_most": "O", "hydrogen": [{"nearest_O_Å": 2.227, "its_metals": "In at 1.92 Å (5 O), In at 1.95 Å (5 O), In at 2.32 Å (6 O)", "Bader_charge_e": -0.46}], "moving_O's_metals": "Zn at 1.85 Å (4 O), In at 2.08 Å (6 O), In at 2.14 Å (5 O)", "atoms_within_3.5_Å_of_the_moving_O_xyz": "O 0.00 0.00 0.00; Zn -0.33 -1.63 -0.80; In 1.05 0.20 1.78; In -1.25 1.65 -0.58; H -0.02 2.04 0.89; O -0.03 1.19 -2.37; In 2.01 1.19 -1.73; O 2.50 -1.26 0.81; O 2.40 1.62 0.40; Zn -2.65 -1.17 0.63; O -0.41 -1.02 2.77; O -2.98 0.35 -0.53; O -1.44 -2.66 0.54; O -1.24 -1.68 -2.52; Zn -0.16 -2.72 1.90; O 0.94 -3.01 -1.22; Zn 2.62 -1.92 -1.15", "imaginary_wavenumber_cm⁻¹": 89}, "end": {"hydrogen_is": "H on metal", "hydrogen": [{"nearest_O_Å": 2.294, "its_metals": "In at 1.95 Å (5 O), In at 2.01 Å (5 O), In at 2.44 Å (6 O)", "Bader_charge_e": -0.46}]}, "end_over_the_start_eV": {"r²SCAN": 0.23, "HSE06": 0.16, "DD-PBE0": 0.17, "HISS": 0.15, "HSE06, relaxed": 0.19}, "barrier_eV": {"r²SCAN": 0.39, "HSE06": 0.36, "DD-PBE0": 0.37, "HISS": 0.38, "HSE06, relaxed": 0.39}, "barrier's_range_across_methods": {"eV": 0.03, "percent_of_their_mean": 8}, "zero-point_change_eV": -0.01, "rates": {"100 °C": {"prefactor_THz": 3.7, "log10_of_the_rate_per_second": {"r²SCAN": 7.3, "HSE06": 7.7, "DD-PBE0": 7.6, "HISS": 7.4, "HSE06, relaxed": 7.3}, "range_in_decades": 0.4, "H's_rate_over_D's": 0.9}, "250 °C": {"prefactor_THz": 3.8, "log10_of_the_rate_per_second": {"r²SCAN": 8.8, "HSE06": 9.1, "DD-PBE0": 9.0, "HISS": 8.9, "HSE06, relaxed": 8.8}, "range_in_decades": 0.3, "H's_rate_over_D's": 1.0}, "400 °C": {"prefactor_THz": 3.9, "log10_of_the_rate_per_second": {"r²SCAN": 9.7, "HSE06": 9.9, "DD-PBE0": 9.8, "HISS": 9.8, "HSE06, relaxed": 9.7}, "range_in_decades": 0.2, "H's_rate_over_D's": 1.0}}}, {"hop": "from H on metal to a hydroxyl", "saddles_on_the_way": 1, "H_moves_Å": [2.2], "film's_change": {"furthest_move": "O by 0.41 Å", "bonds_broken": "1 In–O"}, "saddle": {"its_unstable_mode_moves_most": "H", "hydrogen": [{"nearest_O_Å": 1.489, "its_metals": "In at 1.77 Å (4 O), In at 2.35 Å (6 O)", "Bader_charge_e": -0.09}], "atoms_within_3.5_Å_of_the_moving_H_xyz": "H 0.00 0.00 0.00; O 1.01 -1.01 -0.41; In -1.23 0.94 -0.85; In 1.49 -0.74 1.67; O 0.12 0.28 -2.62; Zn 0.16 -2.51 -1.16; In 2.15 0.32 -1.71; O 2.72 0.92 0.36; O -2.89 -0.55 -0.78; O 0.83 1.00 2.80; O -1.31 2.81 0.32; O -0.05 -2.02 2.38; Zn -2.36 -2.05 0.34; In -0.21 2.65 2.07", "imaginary_wavenumber_cm⁻¹": 974}, "end": {"hydrogen_is": "a hydroxyl", "hydrogen": [{"nearest_O_Å": 0.983, "next_O_Å": 2.22, "between_those_O_Å": 2.67, "nearest_O's_metals": "Zn at 1.94 Å (4 O), In at 2.20 Å (6 O), In at 2.35 Å (6 O)", "Bader_charge_e": 0.48}], "trapped_electrons": {"of_the_highest_filled_level": "In with 3 O has 25% (and gains 0.87 e)"}}, "end_over_the_start_eV": {"r²SCAN": 0.22, "HSE06": 0.11, "DD-PBE0": 0.14, "HISS": 0.2, "HSE06, relaxed": 0.09}, "barrier_eV": {"r²SCAN": 0.92, "HSE06": 0.94, "DD-PBE0": 0.96, "HISS": 1.06, "HSE06, relaxed": 0.94}, "barrier's_range_across_methods": {"eV": 0.13, "percent_of_their_mean": 14}, "zero-point_change_eV": -0.03, "rates": {"100 °C": {"prefactor_THz": 26.0, "log10_of_the_rate_per_second": {"HSE06": 0.7, "DD-PBE0": 0.5, "HISS": -0.9, "HSE06, relaxed": 0.7}, "range_in_decades": 1.6, "H's_rate_over_D's": 2.3}, "250 °C": {"prefactor_THz": 16.0, "log10_of_the_rate_per_second": {"HSE06": 4.1, "DD-PBE0": 4.0, "HISS": 3.0, "HSE06, relaxed": 4.1}, "range_in_decades": 1.1, "H's_rate_over_D's": 1.7}, "400 °C": {"prefactor_THz": 13.0, "log10_of_the_rate_per_second": {"HSE06": 6.1, "DD-PBE0": 6.0, "HISS": 5.2, "HSE06, relaxed": 6.1}, "range_in_decades": 0.9, "H's_rate_over_D's": 1.6}}, "notes": ["At the saddle, in r²SCAN, the highest filled level lies over the conduction edge or within 0.3 eV of it, so in a larger cell the band may take its electrons.", "At the end, in r²SCAN and HSE06, the highest filled level lies over the conduction edge or within 0.3 eV of it, so in a larger cell the band may take its electrons."]}]}], "note_on_the_runs": "A run of rough relaxations has up to four, with the time of all and the steps of the longest.", "run_times": ["rough r²SCAN relaxations of a search, in our DFT code, 15 runs (146 atoms): 296 to 1,310 s each on 4 vCPUs (AMD EPYC, Intel Xeon).", "rough r²SCAN bands, with their saddles and descents, in our DFT code, 71 runs (146 atoms): 125 to 6,999 s each on 4 vCPUs (AMD EPYC, Intel Xeon).", "r²SCAN saddle search and single point, in our DFT code, 6 runs (146 atoms): 151 to 668 s each on 8 vCPUs (AMD EPYC, Intel Xeon).", "single points in HSE06, DD-PBE0, HISS, with the search for lower states, in our DFT code, 10 runs (146 atoms): 39 to 90 s each on one H100.", "HSE06 saddle search and single point, in our DFT code, 5 runs (146 atoms): 25 to 34 s each on one H100.", "r²SCAN relaxation and single point, in our DFT code, 5 runs (146 atoms): 126 to 377 s each on 8 vCPUs (AMD EPYC, Intel Xeon).", "HSE06 relaxation and single point, in our DFT code, 5 runs (146 atoms): 23 to 29 s each on one H100.", "the whole cell's rough r²SCAN force constants, by finite differences, in our DFT code, 9 runs (146 atoms): 129 to 168 s each on one H100.", "single points in r²SCAN, HSE06, DD-PBE0, HISS, with the search for lower states, in our DFT code, 4 runs (146 atoms): 38 to 45 s each on one H100."]}